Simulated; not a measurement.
{"formula": "Zr3Fe8In", "space_group": "R3m", "property": "magnetic ground state among collinear orders", "method": {"name": "r²SCAN", "program": "dft", "known_error": "On metals of V to Ni other than oxides and halides in our tests, it told rightly whether a magnet has a net moment or is an antiferromagnet in 82 of 96, made strong magnets' net moments 14% too large on average, and gave moments to 13 of 22 that have no magnetic order. Its competing phases and elements may have used any of our builds. Put on one zero, their energies agreed within 0.13 meV per atom in nine of ten, but about one magnetic run in fifty ended in another state."}, "notes": ["The moments are spins alone, and a site's is that within a sphere whose radius is about 0.4 of its atom's shortest bond.", "A label such as Zr1 counts that element's sites, in the structure's order.", "Moments that are too large can reverse the polarisation's sign, as they do in iron.", "r²SCAN puts the magnetic metals Cr, Fe and Co too low in energy beside many of their compounds, so one that has been made can seem unstable, most of all where that element is among its competing phases.", "In our tests r²SCAN made most magnetic metals' net moments too large, a few by over half. A weak moment can be several times too large, and even a large one may not be real."], "caution": "Some of these results are doubtful; see the notes after them.", "structure": {"cell": {"a": 5.002, "c": 24.546}, "sites": [["Zr", "3a", 0, 0, 0], ["Zr", "3a", 0, 0, 0.1265], ["Zr", "3a", 0, 0, 0.5037], ["Fe", "3a", 0, 0, 0.314], ["Fe", "3a", 0, 0, 0.8136], ["Fe", "9b", 0.1659, 0.8341, 0.3976], ["Fe", "9b", 0.1675, 0.8325, 0.8966], ["In", "3a", 0, 0, 0.6274]], "relaxed_in": "r²SCAN", "starting_structure": "a calculated one from the Alexandria database"}, "values": {"magnetic_order": "ferrimagnetic", "kind_of_order_is_decided_in_this_method": true, "net_moment_μB_per_formula_unit": 15.52, "magnetisation_T": 1.02, "site_moments_μB": {"Zr1": -0.75, "Zr2": -0.73, "Zr3": -0.66, "Fe1": 2.52, "Fe2": 2.52, "Fe3": 2.52, "Fe4": 2.54, "In": -0.09}, "spin_polarisation_at_fermi_level_percent": -12, "list_of_orders": [{"order": "parallel spins on Fe1, Fe2, Fe3 and Fe4 with Zr1, Zr2 and Zr3 opposed", "energy_meV_per_magnetic_atom": 0}, {"order": "spins opposed in none of the Fe2–Fe3 pairs at 2.50 Å, none of the Fe2–Fe4 pairs at 2.50 Å, none of the Fe1–Fe3 pairs at 2.51 Å and all of the Fe1–Fe4 pairs at 2.51 Å", "energy_meV_per_magnetic_atom": 26}, {"order": "spins opposed in none of the Fe2–Fe3 pairs at 2.50 Å, none of the Fe2–Fe4 pairs at 2.50 Å, all of the Fe1–Fe3 pairs at 2.51 Å and none of the Fe1–Fe4 pairs at 2.51 Å", "energy_meV_per_magnetic_atom": 61}]}, "ground_state": {"method": "r²SCAN", "program": "dft", "energy_above_hull_meV_per_atom": 17}, "notes_on_the_results": {"notes": ["By their coarse meshes of k-points, the list's energies can be several meV off.", "The polarisation is averaged over about 0.1 eV, and is negative since it favours the minority spin.", "This is the lowest state found from 20 collinear starts. The list's distances and energies, per Fe, are from rougher runs with fewer k-points, on the structure relaxed from parallel spins. With the two compared states relaxed and with the full k-points, the best other state whose large spins aren't parallel lies 20 meV per Fe higher. The best other state turns over less often than the simplest orders do, as with two layers up and two down, or unevenly, as with one spin in four. Against parallel spins, the lowest of the simplest lies at +95 meV per Fe with the full k-points. The list leaves out further states, from +82 up."]}}